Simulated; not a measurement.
{"formula": "Zn2Co3O8", "space_group": "P-1", "property": "band gap", "method": {"name": "HSE06, without phonons or spin–orbit coupling", "program": "dft", "known_error": "In our tests on 44 magnetic insulators of 3d metals, HSE06 missed the measured gap, mostly an edge of absorption, by 0.7 eV on average, and was usually too wide."}, "notes": ["Whether the gap is direct is judged in the zone of the magnetic cell, which is twice as large as the crystal's primitive cell and folds its bands.", "The remaining notes are on the crystal's structure and ground state.", "r²SCAN+U can choose the wrong magnetic order, or give one to a crystal that really has none.", "With a U, an order of the d orbitals can distort a crystal far more than it really does."], "structure": {"cell": {"a": 4.837, "b": 5.535, "c": 5.595, "alpha": 60.89, "beta": 89.37, "gamma": 78}, "sites": [["Zn", "2i", 0.1163, 0.5798, 0.705], ["Co", "1a", 0, 0, 0], ["Co", "2i", 0.4946, 0.999, 0.2539], ["O", "2i", 0.1271, 0.2226, 0.6646], ["O", "2i", 0.1298, 0.2249, 0.1171], ["O", "2i", 0.3814, 0.797, 0.0938], ["O", "2i", 0.4095, 0.7898, 0.5938]], "relaxed_in": "r²SCAN+U (U = 2.3 eV on Co)", "starting_structure": "a calculated one from the Materials Project"}, "values": {"band_gap_eV": 2.15, "gap_type": "indirect, but nearly direct", "least_direct_gap_eV": 2.17, "sizes_of_the_largest_moments_within_atomic_spheres_μB": {"Co": 1.03, "O": 0.12}}, "ground_state": {"method": "r²SCAN+U", "program": "dft", "energy_above_hull_meV_per_atom": 148, "band_gap_eV": 1.07, "magnetic_order": "antiferromagnetic"}, "notes_on_the_results": {"notes": ["The remaining notes are on the crystal's structure and ground state.", "The crystal's relaxation began in space group C2/m with 13 atoms in the primitive cell, and didn't keep that symmetry.", "Another structure of this formula, one from the Materials Project in space group P6_3mc, lies 35 meV per atom below the crystal."]}, "run_times": {"this_property": ["HSE06 single point with band energies (26 atoms, 36 k-points, bands at 10 k-points, spin-polarised): 92 s on 16 vCPUs (AMD EPYC)."]}}